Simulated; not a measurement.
{"formula": "Li5InBr8", "space_group": "F-43m", "property": "spin–orbit splittings at the band edges", "method": {"name": "r²SCAN with spin–orbit coupling", "program": "dft", "known_error": "In our tests on 11 semiconductors with no atom heavier than tellurium, r²SCAN's split-off energies were typically 5% under the measured ones (in Carrier and Wei, arXiv:cond-mat/0403409), while its gaps are usually too narrow, and its spin splittings have had only one test against measurement (Sakano et al., arXiv:1205.3005)."}, "notes": ["The bands, and so the gap, were made self-consistent with spin–orbit coupling, with no atom moved.", "The remaining notes are on the crystal's structure and ground state.", "The gap of a halide in r²SCAN+rVV10 is typically 25 to 35% too narrow, by our tests."], "values": {"r²SCAN_gap_without_the_coupling_eV": 2.05, "r²SCAN_gap_with_the_coupling_eV": 1.89, "valence_top_at": "Γ", "conduction_bottom_at": "Γ", "valence_spin_splitting_meV": 0, "conduction_spin_splitting_meV": 0, "conduction_spin_splitting_coefficient_α_eV_Å": "under 0.05"}, "structure": {"cell": {"a": 11.162}, "sites": [["Li", "4a", 0, 0, 0], ["Li", "16e", 0.6422, 0.6422, 0.6422], ["In", "4c", 0.25, 0.25, 0.25], ["Br", "16e", 0.3814, 0.3814, 0.3814], ["Br", "16e", 0.8709, 0.8709, 0.8709]], "relaxed_in": "r²SCAN+rVV10", "starting_structure": "a calculated one from the Alexandria database"}, "ground_state": {"method": "r²SCAN+rVV10", "program": "dft", "energy_above_hull_meV_per_atom": 47, "magnetic_order": "none"}, "notes_on_the_results": {"notes": ["Without the coupling, the valence edge at Γ is a threefold level. With it, the second pair of levels there lies under 1 meV lower than the first, and the third 177 meV lower. The closest fit to one threefold level has a split-off energy of 177 meV. That doesn't count as a value, since without the coupling another level lies only 135 meV beyond it, and may be among those pairs.", "Without the coupling, the conduction edge isn't a threefold level that lies clear of the other bands, so it gets no split-off energy.", "Spins at the valence edge: the band's two branches lie within 1 meV of each other. At Γ the level is fourfold, or nearly, so no one linear coefficient describes it.", "Spins at the conduction edge: the band's two branches lie within 1 meV of each other. Near Γ they have no splitting that is linear in k, or one with a coefficient under 0.05 eV Å."]}, "run_times": {"this_property": ["r²SCAN single point, 2 runs (14 atoms): 9 s (3×3×3 k-mesh) and 12 s (5×5×5 k-mesh) on 4 vCPUs (Intel Xeon).", "r²SCAN single point with band energies, 2 runs (14 atoms, 3×3×3 k-mesh): 6 s (bands at 2 k-points) and 14 s (bands at 20 k-points) on 4 vCPUs (Intel Xeon).", "r²SCAN+SOC single point with band energies (14 atoms, 3×3×3 k-mesh, with a search for the band edges over many further k-points): 28 s on 16 vCPUs (Intel Xeon).", "Together these used 10 vCPU-minutes."]}}